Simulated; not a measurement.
{"formula": "BaSiSe3", "space_group": "P2_1/c", "property": "orbital make-up of the electronic states", "method": {"name": "r²SCAN+rVV10, with Löwdin's projections of the states", "program": "our DFT code", "known_error": "In our tests on 61 crystals, our DFT code and VASP agreed within 0.05 eV on a centre and 1 point on a share nine times in ten, but another choice of orbitals often changes a share by 10 to 60% of itself, and typically moves a centre by 0.1 eV, or by 0.3 for an early metal's d and 0.7 for a metal's p."}, "notes": ["Our DFT code projects the states on free atoms' orbitals, made orthogonal by Löwdin's method, and our own script averages over energy, so counts and shares are approximate.", "A shell's centre is the mean energy of the middle 80% of its filled states, over all its element's atoms, and its marks are the means around their 10% and 90% points. Its count includes its share of the bonds, so a formally empty shell has one too.", "Energies are from the valence-band top, and states are counted down to −17 eV. A shell may have gaps between its marks, so its centre is a mean and needn't be a level. Weight in a distant band can pull a mark far out, and the centre too.", "The shares of the highest filled and the lowest empty state are means over any states that are degenerate with them. Those within 0.3 eV can differ, since a flatter band nearby can outweigh that state.", "The rest of the states lies in shells that aren't named, such as most elements' outer s, or in no orbital, as between the atoms. Most metals' empty p shells aren't projected on, so their neighbours' counts and shares take in part of that weight.", "The empty d shell of Ba is projected on for the shares, and not for the counts.", "The d shell of Ba is wide enough to take in part of the neighbours' states, so its weight in the filled states can be too high.", "These states are calculated without spin–orbit coupling, which would split Ba 5p and Se 4p.", "The remaining notes are on the crystal's structure and ground state.", "The gap in r²SCAN+rVV10 is typically 20 to 30% too narrow, by our tests."], "values": {"filled_shells": {"Ba 5p": {"electrons_per_atom": 6.0, "centre_eV": -12.45, "lower_mark_eV": -13.1, "upper_mark_eV": -11.7}, "Si 3p": {"electrons_per_atom": 2.3, "centre_eV": null, "lower_mark_eV": null, "upper_mark_eV": -2.4}, "Se 4p": {"electrons_per_atom": 4.8, "centre_eV": -1.81, "lower_mark_eV": -4.9, "upper_mark_eV": -0.4}}, "shares_within_0.3_eV_of_the_valence_band_top_percent": {"Se 4p": 92, "Ba 5d": 5, "Si 3p": 1, "the rest": 3}, "shares_within_0.3_eV_of_the_conduction_band_bottom_percent": {"Se 4p": 30, "Ba 5d": 22, "Si 3p": 11, "the rest": 37}, "shares_of_the_highest_filled_state_percent": {"Se 4p": 94, "Ba 5d": 3, "Si 3p": 1, "the rest": 2}, "shares_of_the_lowest_empty_state_percent": {"Ba 5d": 28, "Se 4p": 26, "Si 3p": 8, "the rest": 37}}, "structure": {"cell": {"a": 6.209, "b": 9.032, "c": 12.507, "beta": 107.61}, "sites": [["Ba", "4e", 0.1424, 0.1787, 0.1912], ["Si", "4e", 0.1171, 0.6048, 0.0965], ["Se", "4e", 0.0112, 0.1652, 0.9124], ["Se", "4e", 0.2062, 0.5478, 0.9343], ["Se", "4e", 0.3542, 0.5309, 0.2581]], "relaxed_in": "r²SCAN+rVV10", "starting_structure": "a calculated one from the Alexandria database"}, "ground_state": {"method": "r²SCAN+rVV10", "program": "our DFT code", "energy_above_hull_meV_per_atom": 88, "magnetic_order": "none"}, "notes_on_the_results": {"notes": ["Part of Si 3p lies far down, among the s bands, which pull its lower mark down to −12.9 eV, and can pull its centre too, which comes out at −5.84 eV, so neither is given as a value.", "The highest energy at which Ba 5p holds most of the states is −12.11 eV, with no empty range between that and the next filled states.", "The remaining notes are on the crystal's structure and ground state.", "Another structure of this formula, one from Alexandria in space group C2/m, lies 65 meV per atom below the crystal."]}, "run_times": {"this_property": ["Our DFT code, r²SCAN+rVV10 single point with density of states, 2 runs (20 atoms, 36 k-points, 270-point k-mesh for the density of states): 1.9 to 2.6 min each on 16 vCPUs (Intel Xeon).", "Of these, the runs added for the analysis of the shells (methods run: r²SCAN+rVV10) used 42 vCPU-minutes.", "Of these, the runs added for the analysis of the band edges (methods run: r²SCAN+rVV10) used 30 vCPU-minutes.", "A calculation may also rest on runs that weren't added for it."]}}